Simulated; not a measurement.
{"formula": "KNa2", "space_group": "P6_3/mmc", "property": "optical response and colour of a metal", "method": {"name": "r²SCAN", "program": "dft", "known_error": "In our tests on 21 metals, its reflectance near 633 nm missed the measured one by 4 percentage points in the median, but by 19 to 28 in copper, TiN and AuAl₂, and in an earlier test by 38 in VN."}, "notes": ["The spectrum is that of independent particles, without local fields or spin–orbit coupling. The free electrons' damping isn't calculated, but taken as 0.1 eV. The transitions between bands are smeared by 0.1 eV, and their lifetimes, which would smooth peaks and dips, are left out.", "A reflectance is a flat surface's at normal incidence, and the colour is that of its mirror reflection in daylight. They and ε are means over polarisations. The film is free-standing and has that mean ε, and the sunlight is AM1.5G. The sphere is far smaller than the wavelength, and a value for a range is a mean over photon energy.", "The lowest plasmon is taken as the first energy at which ε₁ rises through zero with an ε₂ under 2, or under 5 if that zero is sharp. The strongest peak of energy loss can lie far higher."], "structure": {"cell": {"a": 7.475, "c": 12.242}, "sites": [["K", "4f", "1/3", "2/3", 0.0619], ["Na", "2a", 0, 0, 0], ["Na", "6h", 0.8326, 0.6652, 0.25]], "relaxed_in": "r²SCAN", "starting_structure": "a calculated one from the Materials Project"}, "values": {"unscreened_plasma_energy_of_free_electrons_eV": 4.01, "polarisation_of_plasmon_and_onset": "none, as they are those of the mean ε", "lowest_plasmon_eV": 4.96, "interband_onset_eV": null, "reflectance_percent": {"450 nm": 90, "550 nm": 91, "633 nm": 91, "650 nm": 92}, "permittivity_at_633_nm": {"ε1": -6.3, "ε2": 0.82}, "interband_ε2": {"0.5 eV": 40, "0.75 eV": 12, "1 eV": 4.5, "1.25 eV": 2.2, "1.5 eV": 1.2, "2 eV": 0.58, "3 eV": 0.18, "5 eV": 0.06}, "plasmonic_quality_−ε1/ε2_at_633_nm": 7.6, "colour_CIELAB": {"L*": 96, "a*": 0, "b*": 1, "C*": 1}, "sunlight_absorbed_by_an_opaque_piece_percent": 9, "daylight_through_a_10_nm_film_percent": 86, "width_of_hyperbolic_range_eV": 0.0, "absorption_of_a_small_sphere_in_water_um2_per_um3": {"400 to 700 nm": 147, "700 to 1350 nm": 3.5}, "mean_interband_ε2_from_800_to_2500_nm": 9.1}, "ground_state": {"method": "r²SCAN", "program": "dft", "energy_above_hull_meV_per_atom": 0, "magnetic_order": "none"}, "notes_on_the_results": {"notes": ["The free electrons' plasma energy is 4.01 eV (4.0 across c and 4.1 along c). With the transitions between bands, the lowest plasmon lies at 4.96 eV, where the mean ε₁ rises through zero and ε₂, with the free electrons' part, is 0.08. By axis, the lowest plasmons are: 4.97 eV across c and 4.95 eV along c.", "The mean ε₂ of the transitions between bands is already over 1 at 0.3 eV, the lowest energy that is looked at, so no onset is given. But it falls under 1 higher up. Counting only energies below 5 eV, it stays there longest from 1.60 eV, and that stretch lasts up to 20 eV, as far as is looked. It stays under 1 from the plasmon up to 20 eV, as far as is looked. So the end of the clear window above the plasmon isn't found, and its width gets no value.", "Between 0.5 and 5 eV, a small sphere of it in water absorbs with its most prominent peak at 2.48 eV, where its cross-section for each volume is 648 μm² per μm³ and ε is −3.5 + 0.40i. The sphere's plasmon needs ε₁ near −3.5 and a small ε₂."]}, "run_times": {"this_property": ["r²SCAN single point with independent-particle optics (12 atoms, 144 k-points, 152 empty bands): 37 min on 4 vCPUs (AMD EPYC)."]}}